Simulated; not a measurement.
{"material": "amorphous Si₉₁B₉ oxide", "nominal_atomic_percent": {"B": 3.05, "O": 66.16, "Si": 30.8}, "how_its_cells_were_made": "The learned potential PET-MAD-S 1.6 cooled 6 melts of about 100 atoms (starting temperature 4500 K) at 120 K/ps, with its pressure corrected to DFT's, to 45% of their starting temperature, and then to 300 K in a few ps. VASP, in r²SCAN+rVV10 without spin, then relaxed each glass's atoms and volume at 0 K. Springs kept the hot anions from pairing. So fast a quench leaves more disorder than a real glass has, and the composition may really crystallise or unmix.", "cells": 6, "density": {"method": "The volume that VASP's r²SCAN+rVV10 gave after the learned potential's quench.", "known_error": "It was 4% from the measured density (root mean square) in 45 oxide glasses and dense films.", "caution": "Some of these results are doubtful; see the notes after them.", "g_per_cm3": 2.19, "notes_on_the_results": {"caution": ["In cell 5, 11% of the volume lies over 2.2 Å from any atom, where another cell of this glass has 5%. Such holes can put the density, the conductivity and the dielectric constants far under a dense film's."]}}, "thermal_conductivity": {"method": "Calculated by the harmonic theory of Allen and Feldman, in r²SCAN+rVV10 without spin, by our plane-wave PAW DFT code. That relaxed each cell's atoms again at its volume, to 0.003 eV/Å, and found its force constants by perturbation theory, at 500 eV and Γ. They were interpolated to 4×4×4 wavevectors, with the long-ranged forces of the Born charges. A mode's diffusivity sums its couplings to the others by the heat flux, and we gave that sum's delta function a Gaussian's standard deviation of 1.5 to 1.6 meV, which is four spacings of the lower half of the modes. The modes have Bose–Einstein statistics, and the structure is frozen at every temperature. Anharmonicity, the long free paths of sound waves, any electrons' heat and a film's interfaces are left out.", "known_error": "It usually reads low, and it failed its check on films. For about 55 bulk oxide glasses at room temperature, it gave a median 0.8 of the measured value, and 0.65 to 1.1 for eight in ten. About a quarter of those were measured as diffusivities, which we multiplied by our own heat capacities. For 19 oxide and nitride films the median was 0.8 too, but that range was 0.5 to 1.6, and it predicted the changes between one laboratory's films no better than assuming none. In–Zn and In–Ga–Zn oxides read 0.45 to 0.75, and no oxide of Hf or Zr could be checked. Other temperatures are nearly unchecked, and the cold values can be much lower still, as Si₃N₄'s was at 100 K.", "numerical_tests": "In tests on three to fourteen oxide cells each, other k-points, a higher cutoff or HSE06 moved the value at 300 K by under 2%. Twice the atoms moved Al₂O₃'s by 2%, and SiO₂'s by −1 ± 8%. VASP's force constants, with our own sum, agreed within 3% in two cells.", "at_300_k_w_per_m_k": 0.92, "its_standard_error_over_the_cells": 0.02, "by_cell_at_300_k_w_per_m_k": {"1": 0.939, "2": 0.908, "3": 0.839, "4": 0.971, "5": 0.91, "6": 0.955}, "thermal_diffusivity_at_300_k_mm2_per_s": 0.569, "by_temperature_w_per_m_k": {"100 K": 0.455, "150 K": 0.634, "200 K": 0.76, "250 K": 0.851, "300 K": 0.92, "400 K": 1.02, "500 K": 1.07, "600 K": 1.11}}, "minimum_thermal_conductivity": {"method": "Cahill and Pohl's formula, for comparison, with the speeds of sound from Voigt's averages of VASP's r²SCAN+rVV10 elastic constants. For those a learned potential proposed how the ions follow a strain.", "known_error": "For about 75 oxides and nitrides, the value at 300 K was a median 1.0 times the measured one, and 0.7 to 1.6 for eight in ten. Such cells' Young's moduli average about a fifth under the measured ones, so the speeds are probably a tenth low.", "longitudinal_and_transverse_speeds_km_per_s": [5.88, 3.44], "at_300_k_w_per_m_k": 1.0, "at_high_temperature_w_per_m_k": 1.2}, "thermodynamics": {"method": "Our harmonic sums over the same r²SCAN+rVV10 modes of our DFT code, at constant volume.", "known_error": "They weren't checked against measurements. They leave out anharmonicity, expansion, the glass transition and the configurational entropy.", "heat_capacity_j_per_g_k": {"100 K": 0.262, "150 K": 0.412, "200 K": 0.54, "250 K": 0.648, "300 K": 0.74, "400 K": 0.884, "500 K": 0.984, "600 K": 1.05}, "vibrational_entropy_at_300_k_j_per_k_and_mole_of_atoms": 13.8, "zero_point_energy_mev_per_atom": 107.0}, "vibrations": {"method": "Our sums over the same harmonic r²SCAN+rVV10 modes and Allen–Feldman diffusivities of our DFT code, with the cells pooled. A participation ratio is 1 where all atoms share a mode's energy equally.", "known_error": "They weren't checked against measurements. In four cells of various glasses, VASP's wavenumbers agreed within about 5 cm⁻¹ (root mean square). So small a cell describes the lowest band poorly, and overstates a localised mode's participation ratio.", "columns": ["per cent of the modes", "their mean diffusivity in mm²/s", "per cent of the conductivity at 300 K", "their mean participation ratio at Γ", "per cent of the infrared intensity at Γ, by the Born charges of every cell"], "by_wavenumber_per_cm": {"0 to 100": [6.2, 0.987, 18.2, 0.5, 0.0], "100 to 200": [10.9, 0.833, 26.3, 0.51, 0.1], "200 to 300": [11.1, 0.695, 20.8, 0.49, 0.5], "300 to 400": [13.0, 0.504, 15.7, 0.49, 2.9], "400 to 500": [11.8, 0.328, 8.2, 0.45, 10.8], "500 to 600": [5.1, 0.299, 2.6, 0.41, 2.3], "600 to 700": [5.2, 0.398, 2.9, 0.35, 2.5], "700 to 800": [6.2, 0.345, 2.4, 0.3, 3.2], "800 to 900": [7.3, 0.171, 1.2, 0.23, 5.9], "900 to 1000": [2.9, 0.049, 0.1, 0.08, 6.9], "1000 to 1100": [8.3, 0.145, 0.6, 0.18, 42.1], "1100 to 1200": [7.6, 0.244, 0.7, 0.24, 12.6], "1200 to 1300": [2.7, 0.193, 0.2, 0.12, 3.8], "1300 to 1400": [1.0, 0.155, 0.0, 0.05, 4.1], "1400 to 1500": [0.7, 0.112, 0.0, 0.03, 2.3]}}, "dielectric_response": {"method": "Perturbation theory in r²SCAN+rVV10 by our DFT code, on a shifted 2×2×2 mesh, with the ions' part from the harmonic modes at Γ. One soft mode can dominate that part in a cell, so these are medians over every cell.", "known_error": "These weren't themselves checked against measurements. In 356 oxide cells both constants were a median 2% above those of a method in VASP, whose static constant erred by about 25% against measured oxides. That one was 1.6 to 1.8 times too high for five of nine films with much La or Zr, and only 0.4 to 0.6 of the four highest measured constants, those of Nb₂O₅, SrTa₂O₆, LaLuO₃ and a bismuth borate.", "electronic_dielectric_constant": 2.14, "static_dielectric_constant": 3.75, "mean_born_charges_e": {"B": 2.17, "O": -1.6, "Si": 3.22}}, "run_times": ["r²SCAN+rVV10 relaxation, perturbation theory with a field and Allen–Feldman sums in our DFT code, 6 runs (98 to 103 atoms): 399 to 829 s each on 16 vCPUs (AMD EPYC)."]}